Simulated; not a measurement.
{"formula": "Mg5Au2Sn2", "space_group": "Cmce", "property": "plasma frequency and Fermi velocity", "method": {"name": "r²SCAN", "program": "The DFT code and BoltzTraP2 26.3.1", "known_error": "In our tests on 28 metals, its plasma frequencies missed the measured ones by 13% in the median and were mostly too high, most of all in the magnets Fe and FeSn, at 1.7 and 2.6 times the measured."}, "notes": ["BoltzTraP2 interpolated the bands from 4399 irreducible k-points. The sums over the Fermi surface are at 300 K, without spin–orbit coupling. The plasma frequency is Drude's, unscreened. All electrons are taken to have one mean free path λ, which isn't calculated. Correlations that make electrons heavier are left out."], "values": {"plasma_frequency_eV": 4.3, "rms_fermi_velocity_1e5_m_per_s": 7.07, "resistivity_times_mean_free_path_1e-16_ohm_m2": 20.2, "lowest_plasma_frequency_eV": 3.79, "highest_plasma_frequency_eV": 4.84, "resistivity_times_mean_free_path_along_best_axis_1e-16_ohm_m2": 16.3, "resistivity_times_mean_free_path_along_worst_axis_1e-16_ohm_m2": 23.9}, "structure": {"cell": {"a": 14.549, "b": 7.335, "c": 7.395}, "sites": [["Mg", "4a", 0, 0, 0], ["Mg", "16g", 0.1204, 0.1603, 0.3374], ["Au", "8f", 0, 0.1382, 0.6384], ["Sn", "8d", 0.2117, 0, 0]], "relaxed_in": "r²SCAN", "starting_structure": "a calculated one from the Alexandria database"}, "ground_state": {"method": "r²SCAN", "program": "dft", "energy_above_hull_meV_per_atom": 98, "magnetic_order": "none"}, "notes_on_the_results": {"notes": ["The plasma frequency is 4.84 eV along a, 4.19 along c and 3.79 along b, with a root mean square of 4.30. On their own k-mesh, these sums have 0.31 states per eV and atom at the Fermi level.", "The resistivity times λ is 16.3 × 10⁻¹⁶ Ω m² along a, 22.1 along c and 23.9 along b, with a harmonic mean of 20.2."]}, "run_times": {"this_property": ["r²SCAN single point with band energies, 15 runs (18 atoms, 144 k-points): from 20 s (bands at 42 k-points) to 2.6 min (bands at 1,099 k-points) on 16 vCPUs, summing to 16 min.", "BoltzTraP2, band interpolation and Boltzmann transport, 5 runs (18 atoms, 8 bands): from 5 s (42 irreducible k-points) to 19 s (1,664 irreducible k-points) on 4 vCPUs (Intel Xeon), summing to 45 s.", "BoltzTraP2, band interpolation and Boltzmann transport (18 atoms, 8 bands, 4,399 irreducible k-points): 55 s on 32 vCPUs (AMD EPYC).", "Together these used 4.9 vCPU-hours."]}}